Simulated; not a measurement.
{"formula": "Co3Al3Si", "space_group": "R-3m", "property": "plasma frequency and Fermi velocity", "method": {"name": "r²SCAN", "program": "The DFT code and BoltzTraP2 26.3.1", "known_error": "In our tests on 28 metals, its plasma frequencies missed the measured ones by 13% in the median and were mostly too high, most of all in the magnets Fe and FeSn, at 1.7 and 2.6 times the measured."}, "notes": ["BoltzTraP2 interpolated the bands from 670 irreducible k-points. The sums over the Fermi surface are at 300 K, without spin–orbit coupling. The plasma frequency is Drude's, unscreened. All electrons are taken to have one mean free path λ, which isn't calculated. Correlations that make electrons heavier are left out.", "These are the figures of the magnetic order that is given, and can change much with that order.", "The remaining notes are on the crystal's structure and ground state.", "r²SCAN puts the magnetic metals Cr, Fe and Co too low in energy beside many of their compounds, so one that has been made can seem unstable, most of all where that element is among its competing phases.", "r²SCAN can give a metal moments that are too large, or that the real one lacks, and can choose the wrong order."], "values": {"plasma_frequency_eV": 5.45, "rms_fermi_velocity_1e5_m_per_s": 6.28, "resistivity_times_mean_free_path_1e-16_ohm_m2": 10.7, "lowest_plasma_frequency_eV": 5.37, "highest_plasma_frequency_eV": 5.49, "resistivity_times_mean_free_path_along_best_axis_1e-16_ohm_m2": 10.6, "resistivity_times_mean_free_path_along_worst_axis_1e-16_ohm_m2": 10.8, "spin_polarisation_of_current_percent": 28}, "structure": {"cell": {"a": 7.826, "c": 4.91}, "sites": [["Co", "9d", 0.5, 0, 0.5], ["Al", "9e", 0.5, 0, 0], ["Si", "3a", 0, 0, 0]], "relaxed_in": "r²SCAN", "starting_structure": "a calculated one from the Alexandria database"}, "ground_state": {"method": "r²SCAN", "program": "dft", "energy_above_hull_meV_per_atom": 93, "magnetic_order": "ferromagnetic"}, "notes_on_the_results": {"notes": ["The plasma frequency is 5.49 eV in the ab plane and 5.37 along c, with a root mean square of 5.45.", "The resistivity times λ is 10.6 × 10⁻¹⁶ Ω m² in the ab plane and 10.8 along c, with a harmonic mean of 10.7.", "The mean plasma frequency is 4.35 eV for the majority spin and 3.27 eV for the minority spin, which add in squares. In these sums the two spins have 0.21 and 0.14 states per eV and atom, with root-mean-square velocities of 6.48 and 5.97 × 10⁵ m/s. With one relaxation time, the current's spin polarisation is 28%, in favour of the majority spin."]}, "run_times": {"this_property": ["r²SCAN single point with band energies, 5 runs (7 atoms, 12×12×12 k-mesh, spin-polarised): from 12 s (bands at 116 k-points) to 22 s (bands at 670 k-points) on 16 vCPUs (AMD EPYC), summing to 84 s.", "BoltzTraP2, band interpolation and Boltzmann transport, 3 runs (7 atoms, 6 bands): from 10 s (116 irreducible k-points) to 15 s (670 irreducible k-points) on 4 vCPUs (AMD EPYC), summing to 36 s.", "Together these used 25 vCPU-minutes."]}}